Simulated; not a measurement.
{"formula": "CaMnBi2", "space_group": "P4/nmm", "property": "plasma frequency and Fermi velocity", "method": {"name": "r²SCAN+rVV10", "program": "The DFT code and BoltzTraP2 26.3.1", "known_error": "In our tests on 28 metals, its plasma frequencies missed the measured ones by 13% in the median and were mostly too high, most of all in the magnets Fe and FeSn, at 1.7 and 2.6 times the measured."}, "notes": ["These are the figures of the magnetic order that is given, and can change much with that order.", "The remaining notes are on the crystal's structure and ground state.", "r²SCAN+rVV10 can give a metal moments that are too large, or that the real one lacks, and can choose the wrong order."], "caution": "Some of these results are doubtful; see the notes after them.", "structure": {"origin_choice": 2, "cell": {"a": 4.472, "c": 11.052}, "sites": [["Ca", "2c", 0.25, 0.25, 0.2696], ["Mn", "2a", 0.75, 0.25, 0], ["Bi", "2b", 0.75, 0.25, 0.5], ["Bi", "2c", 0.25, 0.25, 0.8404]], "relaxed_in": "r²SCAN+rVV10", "starting_structure": "a measured one from the Crystallography Open Database"}, "values": {"plasma_frequency_eV": null, "rms_fermi_velocity_1e5_m_per_s": null, "resistivity_times_mean_free_path_1e-16_ohm_m2": null}, "ground_state": {"method": "r²SCAN+rVV10", "program": "dft", "energy_above_hull_meV_per_atom": 0, "magnetic_order": "antiferromagnetic"}, "notes_on_the_results": {"notes": ["The sums over the Fermi surface are at 300 K, without spin–orbit coupling. The plasma frequency is Drude's, unscreened. All electrons are taken to have one mean free path λ, which isn't calculated. Correlations that make electrons heavier are left out. The figures below failed a check, so they are only a guide, and aren't given as values.", "The plasma frequency is 5.30 eV in the ab plane and 0.38 along c, with a root mean square of 4.33. The root-mean-square velocity is 8.51 × 10⁵ m/s.", "The resistivity times λ is 24.9 × 10⁻¹⁶ Ω m² in the ab plane and 401 along c, with a harmonic mean of 36.2.", "These figures aren't settled: between the two densest k-meshes that were used, the lowest, the middle and the highest plasma frequency differ by 0.02, 0.38 and 0.38 eV, and their root mean square by 7%.", "A check of the slopes at some points suggests that the interpolation makes the plasma frequency about 3% too low.", "The remaining notes are on the crystal's structure and ground state.", "Spin–orbit coupling takes the ground state's density of states at the Fermi level from 0.23 to 0.31 per eV per atom."]}, "run_times": {"this_property": ["r²SCAN+rVV10 single point with band energies, 27 runs (8 atoms, 384 k-points, spin-polarised): from 22 s (bands at 50 k-points) to 2.4 min (bands at 1,015 k-points) on 16 vCPUs, summing to 28 min.", "BoltzTraP2, band interpolation and Boltzmann transport, 5 runs (8 atoms, 8 bands): from 9 s (50 irreducible k-points) to 22 s (1,518 irreducible k-points) on 4 vCPUs, summing to 75 s.", "BoltzTraP2, band interpolation and Boltzmann transport, 2 runs (8 atoms, 8 bands): 86 s (4,125 irreducible k-points) and 11 min (11,160 irreducible k-points) on 32 vCPUs (AMD EPYC).", "Together these used 14 vCPU-hours."]}}